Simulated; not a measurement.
{"reaction": "MoCl5(NH2) → MoCl5 + NH2", "what": "Loss of NH2 from amidopentachloromolybdenum as a radical, in the gas", "ligands": {"NH2": "amido"}, "about": "Each species is calculated as one uncharged molecule in vacuum, in its lowest form found, whatever its form in a real solid, liquid or vapour. Molecules are chosen to fill series, and some have never been made.", "series": ["Loss of X from MoCl5X as a radical, in the gas", "Loss of NH2 from Mo(NH2)Z5 as a radical, in the gas"], "method": {"program": "The DFT code, in Gaussian basis sets, with all electrons and scalar relativity (X2C).", "structures": "Shapes, conformers and spins were searched with the learned potential OrbMol-v2. The lowest few of each spin were then relaxed in PBE0-D3(BJ), which also gave the harmonic vibrations. That used x2c-TZVPPall on C and H, and the energies' basis on other atoms.", "energies": "Single points on those structures, each with a search for lower electronic states, in x2c-TZVPPall (quadruple zeta from K on) with added diffuse functions, and with no counterpoise correction. Open shells are unrestricted, and so is a singlet where that lowers it. Each species has the spin that is lowest in ωB97M-V, which is the main method. ωB97M(2) is a double hybrid. Its second-order term can fail badly for a partly filled d shell, above all in the first row.", "CCSD(T)": "On restricted Hartree–Fock orbitals, in x2c-TZVPPall, plus MP2's change on going to x2c-QZVPPall with added diffuse functions. Hf to Hg instead have cc-pwCVTZ-PP and cc-pwCVQZ-PP, with core potentials. The valence is correlated, with any shells just under it, and the rest is frozen. It isn't extrapolated to a complete basis.", "thermal_terms": "An ideal gas at 1 bar, of rigid rotors with PBE0-D3(BJ)'s unscaled harmonic vibrations. The entropy of modes under about 100 cm⁻¹ is damped by Grimme's formula. Only one conformer counts, so entropies and free energies of floppy molecules are rough. All the methods share these terms, and the spin–orbit shift.", "charges_and_bond_orders": "Intrinsic charges and spin populations come from the DFT code's own form of intrinsic atomic orbitals, and bond orders are Wiberg–Mayer indices in similar orbitals.", "spin_orbit_coupling": "Its shift is that of self-consistent two-component PBE0, in a triple-zeta basis with spin–orbit core potentials on heavy atoms. A light degenerate radical has its first-order lowering instead, and a free F, Cl or Br atom has its hydride's shift plus that lowering (an atom's from the DFT code's built-in PBE atom)."}, "check_against_measurements": "This reaction counts as unchecked, as the check had too few cases like it. On 30 measured transition metals' bond enthalpies (nearly all to F, Cl or methyl, and none of them to Zr or Hf), ωB97M-V is off by a mean of 18 kJ/mol (4.8%), and passes the marks that were set beforehand.", "check_of_the_search": "Of 139 random reactions that were searched again, with 2.5 times the effort and other random starts, 0 of 263 species and 2 of 32 saddles came out over 4 kJ/mol lower. The largest fall in a barrier was 41 kJ/mol (13%). The reaction enthalpies moved by a mean of 0.1 kJ/mol (0.04%). That leaves out 1 whose repeat hadn't ended.", "doubts": ["Some of these results are doubtful; see the notes after them."], "products_less_reactants": {"enthalpy_at_298_K_kJ_per_mol": {"ωB97M-V": 125.0, "PBE0-D3(BJ)": 141.1, "r²SCAN-D4": 160.5, "ωB97M(2)": 162.6, "CCSD(T)": 156.1}, "agreement": "The 5 values agree on its sign. They span 38 kJ/mol, or 30% of ωB97M-V's.", "its_parts_kJ_per_mol": {"ωB97M-V electronic energy": 140.7, "spin–orbit shift": -1.7, "PBE0-D3(BJ) zero-point energy": -19.8, "heating to 298 K": 5.8}, "PBE0-D3(BJ)_entropy_at_298_K_J_per_mol_K": 161, "ωB97M-V_Gibbs_energy_at_1_bar_kJ_per_mol": {"298 K": 77, "500 K": 44, "700 K": 12}, "D3(BJ)_dispersion's_part_of_PBE0's_value_kJ_per_mol": 11.9}, "the_broken_bond_in_PBE0-D3(BJ)": {"ligand": "NH2", "distances_Å": {"Mo–N": 1.928}, "bond_order": 1.18, "relaxed_force_constant_N_per_m": 316, "ligand's_intrinsic_charge_e": -0.03, "ligand's_Bader_charge_e": -0.21, "electronic_energy_to_part_the_unrelaxed_fragments_kJ_per_mol": 250, "their_relaxation_afterwards_kJ_per_mol": {"the rest": -86, "the ligand": -6}}, "ceilings_on_the_rate": {"method": "A rough ceiling, as no path was searched: the equilibrium constant, times the rate at which the two products would rejoin if every collision of hard spheres 5 Å across did so, and at most kT/h. A barrier to rejoining, a change of spin or the need to line up makes the real rate lower, perhaps by powers of ten. It's the forward rate alone, in the high-pressure limit, so a small molecule at a reactor's pressure can be far slower, and a surface far faster. The rates aren't checked against measurements, and an error of 10 kJ/mol changes one 8-fold at 300 °C. The methods share their entropies, whose error can be tenfold too, and isn't in the spread.", "200 °C": {"log10_of_the_rate_per_s": {"ωB97M-V": 4.6, "PBE0-D3(BJ)": 2.8, "r²SCAN-D4": 0.7, "ωB97M(2)": 0.4, "CCSD(T)": 1.2}, "spread_across_methods_in_powers_of_ten": 4.2, "in_ωB97M-V": {"set_by": "the products' parting", "ΔH_kJ_per_mol": 125, "log10_of_the_prefactor_of_exp(−ΔH/RT)_per_s": 18.4}}, "300 °C": {"log10_of_the_rate_per_s": {"ωB97M-V": 7.0, "PBE0-D3(BJ)": 5.5, "r²SCAN-D4": 3.7, "ωB97M(2)": 3.5, "CCSD(T)": 4.1}, "spread_across_methods_in_powers_of_ten": 3.4, "in_ωB97M-V": {"set_by": "the products' parting", "ΔH_kJ_per_mol": 124, "log10_of_the_prefactor_of_exp(−ΔH/RT)_per_s": 18.3}}, "400 °C": {"log10_of_the_rate_per_s": {"ωB97M-V": 8.6, "PBE0-D3(BJ)": 7.4, "r²SCAN-D4": 5.9, "ωB97M(2)": 5.7, "CCSD(T)": 6.2}, "spread_across_methods_in_powers_of_ten": 2.9, "in_ωB97M-V": {"set_by": "the products' parting", "ΔH_kJ_per_mol": 124, "log10_of_the_prefactor_of_exp(−ΔH/RT)_per_s": 18.2}}}, "species": [{"species": "MoCl5(NH2)", "name": "amidopentachloromolybdenum", "formula": "H2Cl5MoN", "spin": "singlet", "starts_relaxed": {"by the learned potential": 24, "by DFT, until clearly higher": 2}, "in_PBE0-D3(BJ)": {"bonds_to_the_centre": [{"ligand": "Cl", "count": 1, "distances_Å": {"Mo–Cl": 2.28}, "bond_order": 0.91, "relaxed_force_constant_N_per_m": 179, "ligand's_intrinsic_charge_e": -0.24}, {"ligand": "Cl", "count": 4, "distances_Å": {"Mo–Cl": 2.303}, "bond_order": 0.89, "relaxed_force_constant_N_per_m": 189, "ligand's_intrinsic_charge_e": -0.27}, {"ligand": "NH2", "count": 1, "distances_Å": {"Mo–N": 1.928}, "bond_order": 1.18, "relaxed_force_constant_N_per_m": 316, "ligand's_intrinsic_charge_e": -0.03}], "angles_degrees": {"Cl–Mo–Cl": [85, 87, 89, 95, 108, 162, 165], "Cl–Mo–N": [79, 84, 96, 168]}, "centre's_charge_e": {"intrinsic": 1.33, "Bader": 2.35}, "dipole_moment_D": 3.44, "highest_filled_level_eV": -8.43, "orbital_gap_eV": 3.16, "zero_point_energy_kJ_per_mol": 87.9, "entropy_at_298_K_J_per_mol_K": 435, "strongest_harmonic_infrared_bands_[cm⁻¹,km/mol]": [[380, 182], [391, 201], [699, 107], [1531, 85], [3546, 92]], "atoms_Å": "Mo 0.000 0.000 0.000; Cl 1.632 1.460 -0.636; Cl -1.865 0.379 -1.297; Cl -1.131 -1.673 1.090; Cl -0.839 1.687 1.310; Cl 0.676 -1.334 -1.740; N 1.330 -0.598 1.260; H 2.251 -0.183 1.316; H 1.187 -1.340 1.931"}}, {"species": "MoCl5", "name": "molybdenum pentachloride", "formula": "Cl5Mo", "spin": "doublet", "⟨S²⟩_in_ωB97M-V": 0.757, "starts_relaxed": {"by the learned potential": 16, "by DFT, until clearly higher": 6}, "in_PBE0-D3(BJ)": {"bonds_to_the_centre": [{"ligand": "Cl", "count": 2, "distances_Å": {"Mo–Cl": 2.229}, "bond_order": 1.02, "relaxed_force_constant_N_per_m": 234, "ligand's_intrinsic_charge_e": -0.21}, {"ligand": "Cl", "count": 2, "distances_Å": {"Mo–Cl": 2.291}, "bond_order": 0.89, "relaxed_force_constant_N_per_m": 210, "ligand's_intrinsic_charge_e": -0.31}, {"ligand": "Cl", "count": 1, "distances_Å": {"Mo–Cl": 2.205}, "bond_order": 1.07, "relaxed_force_constant_N_per_m": 226, "ligand's_intrinsic_charge_e": -0.17}], "angles_degrees": {"Cl–Mo–Cl": [89, 93, 119, 121, 174]}, "centre's_charge_e": {"intrinsic": 1.2, "Bader": 2.09}, "centre's_intrinsic_spin_population": 0.89, "dipole_moment_D": 0.82, "highest_filled_level_eV": -7.73, "orbital_gap_eV": 2.44, "zero_point_energy_kJ_per_mol": 17.7, "entropy_at_298_K_J_per_mol_K": 401, "strongest_harmonic_infrared_bands_[cm⁻¹,km/mol]": [[151, 13], [180, 4], [396, 198], [429, 148], [452, 115]], "atoms_Å": "Mo 0.000 0.000 0.000; Cl -1.721 0.029 -1.417; Cl -1.262 -1.284 1.418; Cl 0.102 1.559 1.590; Cl 1.571 -1.539 -0.168; Cl 1.106 1.438 -1.401"}}, {"species": "NH2", "name": "aminyl radical", "formula": "H2N", "smiles": "[NH2]", "spin": "doublet", "⟨S²⟩_in_ωB97M-V": 0.753}], "notes_on_the_results": {"doubts": ["ωB97M-V's reaction energy is 31 kJ/mol below CCSD(T)'s 172 (both electronic), so the main value is unsure."]}, "run_times": ["search over shapes, conformers and spins, with the learned potential OrbMol-v2, 3 runs (3 to 9 atoms): 13 to 39 s each on 4 vCPUs (AMD EPYC).", "PBE0-D3(BJ) relaxations and vibrations, in the DFT code (9 atoms): 296 s on 8 vCPUs (AMD EPYC).", "single points in four functionals, with PBE0's charges and bond orders, in the DFT code (9 atoms): 138 s on 8 vCPUs (AMD EPYC).", "PBE0-D3(BJ) relaxations and vibrations, in the DFT code, 2 runs (3 to 6 atoms): 11 to 1,957 s each on 4 vCPUs (AMD EPYC).", "single points in four functionals, with PBE0's charges and bond orders, in the DFT code, 2 runs (3 to 6 atoms): 13 to 144 s each on 4 vCPUs (AMD EPYC).", "PBE0 single points without and with spin–orbit coupling, in the DFT code, 3 runs (3 to 9 atoms): 6 to 94 s each on 4 vCPUs (AMD EPYC).", "CCSD(T) in a triple-zeta basis, and MP2 in a quadruple-zeta one, in the DFT code, 2 runs (6 to 9 atoms): 135 to 484 s each on 16 vCPUs (AMD EPYC).", "CCSD(T) in a triple-zeta basis, and MP2 in a quadruple-zeta one, in the DFT code (3 atoms): 6 s on 4 vCPUs (AMD EPYC).", "PBE0-D3(BJ) single points of the two unrelaxed fragments, in the DFT code (6 atoms): 18 s on 4 vCPUs (AMD EPYC)."]}